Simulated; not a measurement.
{"series": "A metal's adatom takes a ligand from the terrace and desorbs (the metal and its face: Ta on Ta(110); the atoms of that element that it already has: 0; its other ligands, which are O atoms: 1; the atoms of that element on the cell's terrace: 1)", "what_changes": "the element that it takes", "about": "These values are gathered from the members' own records, and the series may have further members that aren't given here. A pair of members is compared in the methods that have both. The methods disagree on it if two put it in opposite orders, each by more than any stated margin, and it's otherwise too close to tell if one is within that margin. Signs are counted likewise. A percentage is null where the mean size is within the margin. Agreement between methods doesn't show that they're right.", "quantities": [{"quantity": "the barrier to the ligand's uptake, from the lowest earlier minimum, in eV", "methods_and_checks": ["Plane-wave PAW DFT on slabs in the DFT code, with no zero-point terms. A learned potential proposed the structures, r²SCAN+rVV10 converged them, and any other method is a single point on those. This sort of step hasn't been checked against measurements. In a related check of 14 measured bonds of H, O, Cl and I atoms to metals, r²SCAN+rVV10 overbound by a mean 12% (28% in the four with a halogen), where RPBE erred by 5%. RPBE has no dispersion term, so can put a state that dispersion binds, as it does a large adsorbed molecule, far too high. The methods' agreement is therefore also counted without it. Each member's path starts from just one arrangement. So a difference of several tenths of an eV, or as much as a barrier itself, may only reflect the side from which the ligand comes, or a missed path."], "members": [{"member": "F", "note": "Its own record lists a doubt. It counts from a form of the surface 0.19 eV below the prepared one. The barrier counts from before a move of 4.1 Å to the path's start, whose own saddle wasn't located. ", "r²SCAN+rVV10": 0.52, "rev-vdW-DF2": 0.46, "RPBE": 0.5}, {"member": "Cl", "note": "Its own record lists a doubt. It counts from a form of the surface 0.11 eV below the prepared one. One of its adsorbed product's ligands still sits in a hollow of the terrace. The barrier counts from before a move of 3.4 Å to the path's start, whose own saddle wasn't located. ", "r²SCAN+rVV10": 0.49, "rev-vdW-DF2": 0.39, "RPBE": 0.38}], "agreement": {"margin": 0.03, "all methods but RPBE": {"on_each_member's_sign": {"agree": 2, "disagree": 0}, "on_each_pair's_order": {"agree": 0, "disagree": 0, "too_close_to_tell": 1}}, "all methods": {"on_each_member's_sign": {"agree": 2, "disagree": 0}, "on_each_pair's_order": {"agree": 0, "disagree": 0, "too_close_to_tell": 1}}, "rev-vdW-DF2 against r²SCAN+rVV10": {"on_each_member's_sign": {"agree": 2, "disagree": 0}, "on_each_pair's_order": {"agree": 0, "disagree": 0, "too_close_to_tell": 1}, "mean_difference": -0.08, "mean_absolute_difference_as_percent_of_the_mean_size": 15.8, "mean_absolute_difference_in_changes_between_members_as_percent_of_their_mean_size": 133.3}, "RPBE against r²SCAN+rVV10": {"on_each_member's_sign": {"agree": 2, "disagree": 0}, "on_each_pair's_order": {"agree": 0, "disagree": 0, "too_close_to_tell": 1}, "mean_difference": -0.065, "mean_absolute_difference_as_percent_of_the_mean_size": 12.9, "mean_absolute_difference_in_changes_between_members_as_percent_of_their_mean_size": 300.0}}}, {"quantity": "the reaction energy of the ligand's uptake, to the lowest adsorbed product found, in eV", "methods_and_checks": ["Plane-wave PAW DFT on slabs in the DFT code, with no zero-point terms. A learned potential proposed the structures, r²SCAN+rVV10 converged them, and any other method is a single point on those. This sort of step hasn't been checked against measurements. In a related check of 14 measured bonds of H, O, Cl and I atoms to metals, r²SCAN+rVV10 overbound by a mean 12% (28% in the four with a halogen), where RPBE erred by 5%. RPBE has no dispersion term, so can put a state that dispersion binds, as it does a large adsorbed molecule, far too high. The methods' agreement is therefore also counted without it."], "members": [{"member": "F", "note": "Its own record lists a doubt. It counts from a form of the surface 0.19 eV below the prepared one.", "r²SCAN+rVV10": -0.3, "rev-vdW-DF2": -0.42, "RPBE": -0.64}, {"member": "Cl", "note": "Its own record lists a doubt. It counts from a form of the surface 0.11 eV below the prepared one. One of its adsorbed product's ligands still sits in a hollow of the terrace.", "r²SCAN+rVV10": 0.15, "rev-vdW-DF2": 0.1}]}, {"quantity": "the desorption energy of the lowest adsorbed product found, in eV", "methods_and_checks": ["Plane-wave PAW DFT on slabs in the DFT code, with no zero-point terms. A learned potential proposed the structures, r²SCAN+rVV10 converged them, and any other method is a single point on those. This sort of step hasn't been checked against measurements. In a related check of 14 measured bonds of H, O, Cl and I atoms to metals, r²SCAN+rVV10 overbound by a mean 12% (28% in the four with a halogen), where RPBE erred by 5%. RPBE has no dispersion term, so can put a state that dispersion binds, as it does a large adsorbed molecule, far too high. The methods' agreement is therefore also counted without it."], "members": [{"member": "F", "note": "Its own record lists a doubt.", "r²SCAN+rVV10": 6.16, "rev-vdW-DF2": 5.59, "RPBE": 4.7}, {"member": "Cl", "note": "Its own record lists a doubt. One of its adsorbed product's ligands still sits in a hollow of the terrace.", "r²SCAN+rVV10": 6.4, "rev-vdW-DF2": 5.84, "RPBE": 4.5}], "agreement": {"margin": 0.03, "all methods but RPBE": {"on_each_member's_sign": {"agree": 2, "disagree": 0}, "on_each_pair's_order": {"agree": 1, "disagree": 0}}, "all methods": {"on_each_member's_sign": {"agree": 2, "disagree": 0}, "on_each_pair's_order": {"agree": 0, "disagree": 1}}, "rev-vdW-DF2 against r²SCAN+rVV10": {"on_each_member's_sign": {"agree": 2, "disagree": 0}, "on_each_pair's_order": {"agree": 1, "disagree": 0}, "mean_difference": -0.565, "mean_absolute_difference_as_percent_of_the_mean_size": 9.0, "mean_absolute_difference_in_changes_between_members_as_percent_of_their_mean_size": 4.2}, "RPBE against r²SCAN+rVV10": {"on_each_member's_sign": {"agree": 2, "disagree": 0}, "on_each_pair's_order": {"agree": 0, "disagree": 1}, "mean_difference": -1.68, "mean_absolute_difference_as_percent_of_the_mean_size": 26.8, "mean_absolute_difference_in_changes_between_members_as_percent_of_their_mean_size": 183.3}}}, {"quantity": "the reaction energy, to the product in the gas, in eV", "methods_and_checks": ["Plane-wave PAW DFT on slabs in the DFT code, with no zero-point terms. A learned potential proposed the structures, r²SCAN+rVV10 converged them, and any other method is a single point on those. This sort of step hasn't been checked against measurements. In a related check of 14 measured bonds of H, O, Cl and I atoms to metals, r²SCAN+rVV10 overbound by a mean 12% (28% in the four with a halogen), where RPBE erred by 5%. RPBE has no dispersion term, so can put a state that dispersion binds, as it does a large adsorbed molecule, far too high. The methods' agreement is therefore also counted without it."], "members": [{"member": "F", "note": "Its own record lists a doubt. It counts from a form of the surface 0.19 eV below the prepared one.", "r²SCAN+rVV10": 5.86, "rev-vdW-DF2": 5.17, "RPBE": 4.06}, {"member": "Cl", "note": "Its own record lists a doubt. It counts from a form of the surface 0.11 eV below the prepared one. One of its adsorbed product's ligands still sits in a hollow of the terrace.", "r²SCAN+rVV10": 6.55, "rev-vdW-DF2": 5.94, "RPBE": 4.63}], "agreement": {"margin": 0.03, "all methods but RPBE": {"on_each_member's_sign": {"agree": 2, "disagree": 0}, "on_each_pair's_order": {"agree": 1, "disagree": 0}}, "all methods": {"on_each_member's_sign": {"agree": 2, "disagree": 0}, "on_each_pair's_order": {"agree": 1, "disagree": 0}}, "rev-vdW-DF2 against r²SCAN+rVV10": {"on_each_member's_sign": {"agree": 2, "disagree": 0}, "on_each_pair's_order": {"agree": 1, "disagree": 0}, "mean_difference": -0.65, "mean_absolute_difference_as_percent_of_the_mean_size": 10.5, "mean_absolute_difference_in_changes_between_members_as_percent_of_their_mean_size": 11.6}, "RPBE against r²SCAN+rVV10": {"on_each_member's_sign": {"agree": 2, "disagree": 0}, "on_each_pair's_order": {"agree": 1, "disagree": 0}, "mean_difference": -1.86, "mean_absolute_difference_as_percent_of_the_mean_size": 30.0, "mean_absolute_difference_in_changes_between_members_as_percent_of_their_mean_size": 17.4}}}]}